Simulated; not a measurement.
{"formula": "Cs2CdGe3S8", "space_group": "P2_12_12_1", "property": "relaxed structure and ground state", "method": {"name": "BLYP", "program": "dft", "in_general": "The crystal is relaxed with density functional theory in a plane-wave PAW code, using BLYP, a GGA functional, with spin. DFT starts from a learned potential's guess (PET-MAD or PET-OMat) where that lies near the starting structure, and from the starting structure too where the guess goes far. A few collinear magnetic orders are tried wherever a moment survives, and the relaxation keeps the starting symmetry unless such an order lowers it. All this is at 0 K, for perfectly ordered crystals, without zero-point energy, spin–orbit coupling, a Hubbard U or long-range dispersion forces."}, "values": {"volume_Å3_per_atom": 35.61, "density_g_per_cm3": 2.84, "formation_energy_eV_per_atom": -0.73, "band_gap_eV": 2.07, "least_direct_gap_eV": 2.07, "magnetic_order": "none"}, "structure": {"cell": {"a": 7.751, "b": 14.426, "c": 17.838}, "sites": [["Cs", "4a", 0.2229, 0.2198, 0.3444], ["Cs", "4a", 0.249, 0.1371, 0.9337], ["Cd", "4a", 0.0294, 0.988, 0.6433], ["Ge", "4a", 0.0349, 0.5367, 0.3524], ["Ge", "4a", 0.2238, 0.5393, 0.6851], ["Ge", "4a", 0.2383, 0.5421, 0.0243], ["S", "4a", 0.0028, 0.099, 0.7582], ["S", "4a", 0.0198, 0.4405, 0.2464], ["S", "4a", 0.0109, 0.09, 0.5211], ["S", "4a", 0.0234, 0.4303, 0.4519], ["S", "4a", 0.2052, 0.122, 0.1447], ["S", "4a", 0.2019, 0.3898, 0.6383], ["S", "4a", 0.2378, 0.3911, 0.0695], ["S", "4a", 0.233, 0.374, 0.8535]], "relaxed_in": "BLYP", "starting_structure": "a measured one from the Crystallography Open Database", "before_relaxation": {"space_group": "P2_12_12_1", "cell": {"a": 7.419, "b": 12.51, "c": 17.084}, "sites": [["Cs", "4a", 0.231, 0.1928, 0.3487], ["Cs", "4a", 0.2479, 0.1322, 0.9452], ["Cd", "4a", 0.0298, 0.9992, 0.6518], ["Ge", "4a", 0.029, 0.5297, 0.3461], ["Ge", "4a", 0.2315, 0.5481, 0.6774], ["Ge", "4a", 0.239, 0.5552, 0.0172], ["S", "4a", 0.0041, 0.1182, 0.7701], ["S", "4a", 0.009, 0.4218, 0.2393], ["S", "4a", 0.0097, 0.1158, 0.5307], ["S", "4a", 0.0124, 0.4124, 0.448], ["S", "4a", 0.2104, 0.1294, 0.15], ["S", "4a", 0.2138, 0.3768, 0.6371], ["S", "4a", 0.2323, 0.3833, 0.056], ["S", "4a", 0.2336, 0.3716, 0.8437]]}}, "measured": ["Measured at an unlisted temperature: a = 7.419 Å, b = 12.510 Å and c = 17.084 Å (Morris et al., Chemistry of Materials, 2013; COD 4001809). The relaxed volume is 25.8% larger. In the measured cell, the relaxed fractional coordinates put the farthest atom 0.36 Å from its measured place. One Cd atom's 4 nearest S in the measured crystal lie at a mean of 2.52 Å, and in the relaxed one the same atoms lie at a mean of 2.61 Å. One Ge atom's 4 nearest S in the measured crystal lie at a mean of 2.22 Å, and in the relaxed one the same atoms lie at a mean of 2.29 Å. Either the calculation or the measurement may be at fault, since published coordinates are often much less sure than the cell."], "notes_on_the_results": {"notes": ["Relaxed Cs₂CdGe₃S₈: space group P2_12_12_1, 56 atoms in the primitive cell, 35.61 Å³ per atom, 2.84 g/cm³", "Neighbours: Cs1 has 8 S at 3.83 to 4.35 Å [2 more S at 4.73 to 4.83 Å]. Cs2 has 9 S at 3.71 to 4.39 Å [2 more S at 5.15 to 5.16 Å]. Cd has 4 S at 2.60 to 2.63 Å [CdS₄ tetrahedron, angles 103 to 115°]. Ge1, Ge2 and Ge3 have 4 S at 2.20 to 2.35 Å [GeS₄ tetrahedron, angles 95 to 118°]. S1 and S5 have 1 Ge at 2.20 to 2.23 Å, 1 Cd at 2.60 to 2.61 Å (Ge–S–Cd 101 to 109°) and 2 Cs at 3.71 to 3.86 Å. S2, S4 and S6 have 2 Ge at 2.29 to 2.35 Å (85 to 106° apart) and 2 Cs at 3.91 to 4.35 Å. S3 has 1 Ge at 2.21 Å, 1 Cd at 2.63 Å (Ge–S–Cd 100°) and 3 Cs (1 at 4.02, 1 at 4.08 and 1 at 4.27 Å). S7 has 2 Ge at 2.31 and 2.32 Å (84° apart) and 3 Cs (1 at 3.81, 1 at 3.98 and 1 at 4.39 Å). S8 has 1 Ge at 2.21 Å, 1 Cd at 2.62 Å (Ge–S–Cd 105°) and 1 Cs at 3.71 Å. The shortest Ge–Ge distance is 3.11 Å and Cd–Ge 3.71 Å.", "Formation energy: −0.730 eV per atom, from bcc Cs (space group Im-3m), hcp Cd (space group P6_3/mmc), Ge (space group Fd-3m) and orthorhombic S₈ (space group Fddd).", "Magnetism: no moments survive from a start with parallel spins.", "Band gap (BLYP): 2.07 eV, direct, at Γ."]}, "run_times": {"this_calculation": ["The learned potential PET-MAD, first guess at the structure, which DFT may not use (56 atoms): 31 s on 4 vCPUs (Intel Xeon).", "BLYP single point (56 atoms, 8 k-points, spin-polarised): 38 s on 16 vCPUs (Intel Xeon).", "BLYP relaxation, 3 runs (56 atoms): from 43 s (8 k-points, 9 steps) to 1.7 min (6 k-points, 7 steps) on 16 vCPUs, summing to 3.3 min.", "BLYP single point with band energies, 2 runs (56 atoms, 6 k-points): 50 s (bands at 30 k-points) and 1.7 min (bands at 5 k-points) on 16 vCPUs.", "Together these used 1.8 vCPU-hours."]}}